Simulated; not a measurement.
{"formula": "UCr2Si2", "space_group": "I4/mmm", "property": "plasma frequency and Fermi velocity", "method": {"name": "r²SCAN", "program": "The DFT code and BoltzTraP2 26.3.1", "known_error": "In our tests on 28 metals, its plasma frequencies missed the measured ones by 13% in the median and were mostly too high, most of all in the magnets Fe and FeSn, at 1.7 and 2.6 times the measured."}, "notes": ["BoltzTraP2 interpolated the bands from 264 irreducible k-points. The sums over the Fermi surface are at 300 K, without spin–orbit coupling. The plasma frequency is Drude's, unscreened. All electrons are taken to have one mean free path λ, which isn't calculated. Correlations that make electrons heavier are left out.", "In reality an actinide's 5f bands are much changed by spin–orbit coupling and by correlation, which are left out, so these figures are only a rough guide wherever those bands reach the Fermi level.", "These are the figures of the magnetic order that is given, and can change much with that order.", "The remaining notes are on the crystal's structure and ground state.", "A partly filled 5f shell has several states in r²SCAN, and a calculation can end in one that is up to 0.1 eV per atom above the lowest, with another gap and another ranking of the magnetic orders. In our tests, r²SCAN's volumes for metals with moments on uranium ran from 4% too small to 7% too large.", "DFT can miss strong correlation in the 5f bands of uranium, so the real states at the Fermi level may be quite different.", "r²SCAN can give a metal moments that are too large, or that the real one lacks, and can choose the wrong order.", "r²SCAN's large moments on Cr made several metals' volumes over 5% too large in our tests."], "caution": "The crystal's structure or ground state is in some doubt; see the notes after the results.", "values": {"plasma_frequency_eV": 1.99, "rms_fermi_velocity_1e5_m_per_s": 1.73, "resistivity_times_mean_free_path_1e-16_ohm_m2": 29.6, "lowest_plasma_frequency_eV": 1.63, "highest_plasma_frequency_eV": 2.14, "resistivity_times_mean_free_path_along_best_axis_1e-16_ohm_m2": 24.7, "resistivity_times_mean_free_path_along_worst_axis_1e-16_ohm_m2": 49.5, "spin_polarisation_of_current_percent": -39}, "structure": {"cell": {"a": 4.041, "c": 10.412}, "sites": [["U", "2a", 0, 0, 0], ["Cr", "4d", 0, 0.5, 0.25], ["Si", "4e", 0, 0, 0.3865]], "relaxed_in": "r²SCAN", "starting_structure": "a measured one from the Crystallography Open Database"}, "ground_state": {"method": "r²SCAN", "program": "dft", "energy_above_hull_meV_per_atom": 0, "magnetic_order": "ferrimagnetic", "kind_of_order_is_decided_in_this_method": false}, "notes_on_the_results": {"notes": ["The plasma frequency is 2.14 eV in the ab plane and 1.63 along c, with a root mean square of 1.99.", "The resistivity times λ is 24.7 × 10⁻¹⁶ Ω m² in the ab plane and 49.5 along c, with a harmonic mean of 29.6.", "The mean plasma frequency is 1.10 eV for the majority spin and 1.65 eV for the minority spin, which add in squares. In these sums the two spins have 0.76 and 0.10 states per eV and atom, with root-mean-square velocities of 1.02 and 4.31 × 10⁵ m/s. With one relaxation time, the current's spin polarisation is 39%, in favour of the minority spin.", "The remaining notes are on the crystal's structure and ground state.", "Its volume ends 6% larger than in the measured structure from which it began, which is beyond the usual error.", "The ground state's moments on uranium are the spins alone, without the orbital moments that spin–orbit coupling brings. The real moments on uranium, and their order, may be quite different, and in many such metals they vanish.", "The magnetic order is undecided, since most of the net moment is that of U spins, alone or in chains or layers, on which the other spins' couplings largely cancel, and no order was obtained that differs only in that these alternate."]}, "run_times": {"this_property": ["r²SCAN single point with band energies (5 atoms, 1,125 k-points, bands at 89 k-points, spin-polarised): 70 s on 4 vCPUs (AMD EPYC).", "r²SCAN single point with band energies, 2 runs (5 atoms, 1,125 k-points, spin-polarised): 21 s (bands at 264 k-points) and 27 s (bands at 320 k-points) on 16 vCPUs (AMD EPYC).", "BoltzTraP2, band interpolation and Boltzmann transport, 2 runs (5 atoms, 7 bands): 5 s (89 irreducible k-points) and 5 s (264 irreducible k-points) on 4 vCPUs (Intel Xeon).", "Together these used 18 vCPU-minutes."]}}